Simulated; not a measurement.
{"formula": "Zr2Ag", "space_group": "C2/m", "property": "orbital make-up of the electronic states", "method": {"name": "r²SCAN, with Löwdin's projections of the states", "program": "our DFT code", "known_error": "In our tests on 61 crystals, our DFT code and VASP agreed within 0.05 eV on a centre and 1 point on a share nine times in ten, but another choice of orbitals often changes a share by 10 to 60% of itself, and typically moves a centre by 0.1 eV, or by 0.3 for an early metal's d and 0.7 for a metal's p."}, "notes": ["Our DFT code projects the states on free atoms' orbitals, made orthogonal by Löwdin's method, and our own script averages over energy, so counts and shares are approximate.", "A shell's centre is the mean energy of the middle 80% of its filled states, over all its element's atoms, and its marks are the means around their 10% and 90% points. Its count includes its share of the bonds, so a formally empty shell has one too.", "Energies are from the Fermi level, and states are counted down to −12 eV, or −17 for Zr 4d. A shell may have gaps between its marks, so its centre is a mean and needn't be a level. Weight in a distant band can pull a mark far out, and the centre too.", "Densities of states are of both spins, and are converged to about 5%, except beside narrow peaks and in dips. Those at the Fermi level are averaged over about 0.1 eV, so beside a steep edge they take in its tail.", "The rest of the states lies in shells that aren't named, such as most elements' outer s, or in no orbital, as between the atoms. Most metals' empty p shells aren't projected on, so their neighbours' counts and shares take in part of that weight."], "values": {"filled_shells": {"Zr 4d": {"electrons_per_atom": 3.1, "centre_eV": -1.38, "lower_mark_eV": -3.7, "upper_mark_eV": -0.3}, "Ag 4d": {"electrons_per_atom": 9.7, "centre_eV": -5.34, "lower_mark_eV": -5.9, "upper_mark_eV": -4.4}}, "states_at_the_fermi_level_per_eV_per_atom": 0.8, "mean_states_per_eV_per_atom_in_ranges_from_the_fermi_level": {"−1.5 to 0 eV": 0.94, "−0.3 to 0 eV": 0.89, "0 to 0.3 eV": 0.81, "0 to 1.5 eV": 0.98}, "shares_at_the_fermi_level_percent": {"Zr 4d": 79, "Ag 4d": 2, "the rest": 19}, "states_at_the_fermi_level_per_eV_per_atom_of_its_element": {"Zr 4d": 0.94, "Ag 4d": 0.052}}, "structure": {"cell": {"a": 12.146, "b": 3.299, "c": 6.578, "beta": 105.01}, "sites": [["Zr", "4i", 0.0206, 0, 0.2656], ["Zr", "4i", 0.3232, 0, 0.3822], ["Ag", "4i", 0.336, 0, 0.9402]], "relaxed_in": "r²SCAN", "starting_structure": "a calculated one from the Alexandria database"}, "ground_state": {"method": "r²SCAN", "program": "our DFT code", "energy_above_hull_meV_per_atom": 81, "magnetic_order": "none"}, "notes_on_the_results": {"notes": ["Within 1.5 eV of the Fermi level the density of states, per eV and atom and averaged over about 0.1 eV, is highest (1.48) at +1.10 eV. Within 1.5 eV of the Fermi level it is lowest (0.74) at +0.30 eV.", "The remaining notes are on the crystal's structure and ground state.", "The crystal lies 81 meV per atom above another structure of this formula, a measured one (COD 1509570) in space group I4/mmm."]}, "run_times": {"this_property": ["Our DFT code, r²SCAN single point with density of states (6 atoms, 726 k-points, 4,851-point k-mesh for the density of states): 46 s on 16 vCPUs (Intel Xeon)."]}}